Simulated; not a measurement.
{"formula": "Gd2Sc2Ge2C", "space_group": "I4/mmm", "property": "electric field gradients and quadrupole couplings", "method": {"name": "r²SCAN", "program": "dft", "known_error": "In our tests on 74 crystals, none a known magnet or with a U, 83 quadrupole couplings lay typically 10% from the measured ones, but small ones can be far off, and in four salts with nearly degenerate d orbitals Fe's Mössbauer splittings were mostly 1.6 to 3 times too large."}, "notes": ["The gradients are for atoms at rest. Vzz is the tensor's principal value of largest size. A coupling is the size of eQVzz/h, for the isotope's tabulated quadrupole moment Q (Stone, IAEA, INDC(NDS)-0833, 2021).", "Spin–orbit coupling is left out, which can move the gradients at and beside Gd. In our tests it moved some heavy elements' by next to nothing, and Bi's in Bi₂Se₃ by over half.", "The gradient at Gd is less sure than the known error says: in our tests on three metals, Gd's was 0.4 to 1.6 times the measured one.", "The gradients are those of the magnetic state, whose order, uneven filling of the orbitals or slight distortion can give a site a gradient or an asymmetry that the structure's symmetry forbids. Where it makes a site's atoms differ, the largest is given. An NQR line leaves out the hyperfine field of that order, which would split it.", "The remaining notes are on the crystal's structure and ground state.", "r²SCAN can choose the wrong magnetic order in a metal."], "caution": "Some of these results are doubtful; see the notes after them.", "values": {"sites": {"Gd": {"Vzz_1e21_V_per_m2": -16.5, "asymmetry": 0.01, "isotope": "155Gd", "quadrupole_coupling_size_MHz": 505, "highest_NQR_line_MHz": 253}, "Sc": {"Vzz_1e21_V_per_m2": -11.6, "asymmetry": 0.0, "Vzz_axis": "at right angles to c (towards a neighbouring C)", "isotope": "45Sc", "quadrupole_coupling_size_MHz": 61.8, "highest_NQR_line_MHz": 13.3}, "Ge": {"Vzz_1e21_V_per_m2": -1.95, "asymmetry": 0.07, "isotope": "73Ge", "quadrupole_coupling_size_MHz": 9.27, "highest_NQR_line_MHz": 1.54}, "C": {"Vzz_1e21_V_per_m2": 0.88, "asymmetry": 0.01}}}, "structure": {"cell": {"a": 4.408, "c": 15.229}, "sites": [["Gd", "4e", 0, 0, 0.1653], ["Sc", "4c", 0, 0.5, 0], ["Ge", "4e", 0, 0, 0.3683], ["C", "2a", 0, 0, 0]], "relaxed_in": "r²SCAN", "starting_structure": "a guess, made by putting other elements into another crystal's structure, and relaxing or resizing it with learned potentials"}, "ground_state": {"method": "r²SCAN", "program": "dft", "energy_above_hull_meV_per_atom": 0, "magnetic_order": "antiferromagnetic"}, "notes_on_the_results": {"notes": ["Among the atoms of Sc, Vzz lies along 2 different directions.", "At Gd, Ge and C, a coarser mesh of k-points may change the gradient by up to a quarter, or by 0.04 × 10²¹ V/m² where it is small."]}, "run_times": {"this_property": ["r²SCAN single point with electric field gradients, 2 runs (14 atoms, spin-polarised): 71 s (288 k-points) and 1.7 min (768 k-points) on 16 vCPUs (Intel Xeon)."]}}